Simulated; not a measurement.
{"formula": "Ba2LaWO6", "space_group": "C2/m", "property": "dielectric response", "method": {"name": "r²SCAN+U (U = 3 eV on W) finite displacements for the vibrations and the Born charges, by forces and Berry phases, and HSE06 perturbation theory for the electronic permittivity, at 0 K, in its magnetic order and averaged over that order's domains", "program": "dft", "known_error": "In our tests of this method on magnetic insulators in which HSE06 gave a value, most of them with a U, the electronic permittivity was typically 5% from the measured one (12 crystals, whose mean errors reached 10%), and the static one typically 7% (15, many measured at room temperature, whose mean errors reached 21%), but no tested crystal had a moment on a 4d or 5d metal."}, "notes": ["Perturbation theory here doesn't take r²SCAN with spin, so the electronic permittivity is HSE06's, on the same structure.", "The indices and the reflectance, at normal incidence, hold well below the gap and above the vibrations, and the polarisability is by Clausius and Mossotti's relation. A single permittivity is a mean over directions, and the single index and the reflectance follow from the mean electronic permittivity. The principal indices are listed lowest first, and the birefringence is their spread.", "Tensors have x along a and y in the plane of a and b, and a Born tensor is that of the atom at its site's listed position, with a row for each direction of the field. An element's sites are numbered in the structure's order.", "The listed frequencies are harmonic, at Γ and transverse, with each degenerate set given once. Stability away from Γ wasn't calculated.", "The values leave out spin–orbit coupling.", "The remaining notes are on the crystal's structure and ground state.", "The gap in r²SCAN+U may be too narrow, but a U on Mo or W can also open a gap in a crystal that is really a metal.", "The magnetic orders were compared without spin–orbit coupling, which is strong on W, and can change which is lowest.", "r²SCAN+U can choose the wrong magnetic order, or give one to a crystal that really has none.", "A U can give moments to a compound with one d electron that really has none, as it does the metal SrVO₃, and VO₂, whose ions really pair."], "caution": "Some of these results are doubtful; see the notes after them.", "structure": {"cell": {"a": 10.447, "b": 6.116, "c": 6.171, "beta": 125.48}, "sites": [["Ba", "4i", 0.2473, 0, 0.7378], ["La", "2a", 0, 0, 0], ["W", "2d", 0, 0.5, 0.5], ["O", "4i", 0.2801, 0, 0.2124], ["O", "8j", 0.038, 0.2669, 0.3101]], "relaxed_in": "r²SCAN+U (U = 3 eV on W)", "starting_structure": "a calculated one from the Alexandria database"}, "values": {"static_permittivity": 32.0, "electronic_permittivity": 4.56, "ionic_permittivity": 27.5, "refractive_index": 2.13, "principal_refractive_indices": [2.076, 2.161, 2.166], "birefringence": 0.09, "reflectance_below_the_gap": 0.131, "electronic_polarisability_Å3_per_formula_unit": 20.8, "static_permittivity_tensor": [[30.0, 0, 6.4], [0, 37.9, 0], [6.4, 0, 28.2]], "electronic_permittivity_tensor": [[4.42, 0, -0.17], [0, 4.69, 0], [-0.17, 0, 4.56]], "born_charges_e": [{"site": "Ba", "mean": 2.71, "tensor": [[2.72, 0, 0.01], [0, 2.66, 0], [-0.04, 0, 2.75]]}, {"site": "La", "mean": 4.83, "tensor": [[4.58, 0, -0.46], [0, 4.78, 0], [0.24, 0, 5.13]]}, {"site": "W", "mean": 6.38, "tensor": [[6.6, 0, 0.77], [0, 5.92, 0], [0.67, 0, 6.61]]}, {"site": "O1", "mean": -2.84, "tensor": [[-3.51, 0, -1.48], [0, -1.7, 0], [-1.51, 0, -3.32]]}, {"site": "O2", "mean": -2.74, "tensor": [[-2.4, 0.94, 0.65], [0.88, -3.16, -1.06], [0.55, -1.02, -2.65]]}], "infrared_active_frequencies_cm-1": [91, 99, 120, 149, 149, 176, 195, 209, 245, 274, 289, 301, 464, 475, 514], "permittivity_that_each_adds": [6.8, 3.65, 1.03, 2.22, 4.18, 2.39, 0.02, 0.12, 1.49, 1.1, 1.07, 1.07, 0.87, 0.68, 0.82], "other_optical_frequencies_cm-1": [66, 89, 97, 104, 108, 190, 303, 306, 354, 541, 555, 781], "highest_polar_longitudinal_frequency_cm-1": 709}, "ground_state": {"method": "r²SCAN+U", "program": "dft", "energy_above_hull_meV_per_atom": 29, "magnetic_order": "antiferromagnetic"}, "notes_on_the_results": {"notes": ["Of the 27.5 that the ions add to the mean permittivity, 6.80 comes from the vibration at 91 cm⁻¹ (kinetic energy 51% Ba, 33% O and 14% W), 4.18 from that at 149 cm⁻¹ (64% La and 29% O) and 3.65 from that at 99 cm⁻¹ (58% Ba, 19% W and 16% O). The polar vibrations' mean frequency, weighted by what each adds and taken over inverse squares, is 127 cm⁻¹.", "The lowest optical vibration's kinetic energy is 89% O and 11% Ba, and the highest one's 100% O.", "Where the gap without exact exchange is narrow or closed, as it is here, HSE06's electronic permittivity can be far off.", "The structure's symmetry forbids piezoelectricity.", "For comparison, the crystal was relaxed again and calculated wholly in PBEsol, with a U of 6.2 eV on W. Its volume there is 2.0% smaller. Its gap on the k-mesh is then 1.71 eV. That gives a mean electronic permittivity of 4.88 and a static one of 31.5, with the lowest vibration at 70 cm⁻¹. That relaxation, and any run in PBEsol with phonons or Berry phases, count in this record's times, but not in its values.", "The remaining notes are on the crystal's structure and ground state.", "The lowest calculated mixture of competing phases rests on the fitted energy of W, with which that metal's compounds are usually off by 0.1 eV for each of its atoms, and seldom by over 0.3. Alloys and other metal-rich compounds of W are left out in r²SCAN+U, and one of them might lower the mixture."]}, "run_times": {"this_property": ["r²SCAN+U finite-difference Γ-point phonons with their ground state (20 atoms, 72 k-points, spin-polarised): 14 min on 16 vCPUs (AMD EPYC).", "r²SCAN+U single point with Berry-phase polarisation, 31 runs (20 atoms, 180 k-points, spin-polarised): 33 to 98 s each on 16 vCPUs (AMD EPYC), summing to 42 min.", "HSE06 single point (20 atoms, 24 k-points, spin-polarised): 8.0 min on 16 vCPUs (AMD EPYC).", "HSE06 DFPT permittivity and Born charges with their ground state (20 atoms, 24 k-points, further k-points of its own for the field's response, spin-polarised): 6.9 min on 32 vCPUs (AMD EPYC).", "PBEsol+U single point, 4 runs (20 atoms, spin-polarised): from 9 s (18 k-points, light settings) to 25 s (36 k-points) on 4 vCPUs (AMD EPYC), summing to 70 s.", "PBEsol+U single point (20 atoms, 108 k-points, spin-polarised): 15 s on 16 vCPUs (AMD EPYC).", "PBEsol+U search for the lowest filling of the orbitals, 2 runs (20 atoms, 8 k-points, spin-polarised, light settings): 19 to 75 s each on 4 vCPUs (AMD EPYC).", "PBEsol+U relaxation (20 atoms, 36 k-points, spin-polarised, 8 steps): 18 s on 16 vCPUs (AMD EPYC).", "PBEsol+U single point with band energies, 2 runs (20 atoms, 108 k-points, spin-polarised): 23 s (bands at 58 k-points) and 42 s (bands at 145 k-points) on 16 vCPUs (AMD EPYC).", "PBEsol+U DFPT Γ-point phonons, permittivity and Born charges with their ground state (20 atoms, 60 k-points, further k-points of its own for the field's response, spin-polarised): 2.9 min on 16 vCPUs (AMD EPYC).", "Together these used 22 vCPU-hours."]}}